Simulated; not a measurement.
{"formula": "Ba4Sr2Ca5", "space_group": "C2/m", "property": "magnetic ground state among collinear orders", "method": {"name": "r²SCAN", "program": "dft", "known_error": "On metals with no moment on V to Ni or in an f shell in our tests, it told rightly whether a magnet has a net moment or is an antiferromagnet in 4 of 7, gave moments to 7 of 18 that have no magnetic order, and made weak magnets' moments several times too large. Its competing phases and elements may have used any of our builds. Put on one zero, their energies agreed within 0.13 meV per atom in nine of ten, but about one magnetic run in fifty ended in another state."}, "notes": ["The moments are spins alone, and a site's is that within a sphere whose radius is about 0.4 of its atom's shortest bond.", "A label such as Ba2 counts that element's sites, in the structure's order."], "caution": "Some of these results are doubtful; see the notes after them.", "structure": {"cell": {"a": 28.502, "b": 3.905, "c": 10.468, "beta": 93.53}, "sites": [["Ba", "4i", 0.229, 0, 0.8166], ["Ba", "4i", 0.4532, 0, 0.6481], ["Sr", "4i", 0.0916, 0, 0.7195], ["Ca", "2a", 0, 0, 0], ["Ca", "4i", 0.3155, 0, 0.5348], ["Ca", "4i", 0.3687, 0, 0.9326]], "relaxed_in": "r²SCAN", "starting_structure": "a calculated one from the Alexandria database"}, "values": {"magnetic_order": "antiferromagnetic", "kind_of_order_is_decided_in_this_method": true, "net_moment_μB_per_formula_unit": 0.0, "site_moments_μB": {"Ba2": [0.02, -0.02], "Sr": [0.03, -0.03], "Ca2": [0.01, -0.01], "Ca3": [0.01, -0.01]}, "list_of_orders": [{"order": "the ground state's order (spins opposed in all of the Ba2–Ba2 pairs at 4.26 Å, all of the Ba2–Sr pairs at 4.38 Å, none at 4.43 Å, half at 7.18 Å and none at 7.21 Å)", "energy_meV_per_magnetic_atom": -45}, {"order": "spins opposed in all of the Ba2–Sr pairs at 4.38 Å, none at 4.43 Å, half at 7.18 Å and none at 7.21 Å", "energy_meV_per_magnetic_atom": -45}, {"order": "an opposed order", "energy_meV_per_magnetic_atom": -45}, {"order": "parallel spins", "energy_meV_per_magnetic_atom": 0}, {"order": "spins opposed in all of the Ba1–Sr pairs at 4.01 Å, none of the Ba2–Ba2 pairs at 4.26 Å, none of the Ba2–Sr pairs at 4.38 Å, none at 4.43 Å, all of the Ba1–Ba1 pairs at 7.12 Å, half of the Ba2–Sr pairs at 7.18 Å and none at 7.21 Å", "energy_meV_per_magnetic_atom": 4.7}]}, "ground_state": {"method": "r²SCAN", "program": "dft", "energy_above_hull_meV_per_atom": null}, "notes_on_the_results": {"notes": ["By their coarse meshes of k-points, the list's energies can be several meV off.", "Spins are parallel out to 3.90 Å, and opposed in all of the Ba2–Ba2 pairs at 4.21 Å and in half of the Ba2–Sr pairs at 4.43 Å. Each spin is spread over several atoms or lies between them. The spin density's absolute value adds up to 5.80 μB per formula unit, and the moments within atomic spheres, without their signs, to 0.14. The state that counts as parallel spins has a net moment of 1.70 μB per formula unit, though part of that state's own spin density is opposed, so that its absolute value adds up to 6.25. DFT often gives a metal weak moments that the real one lacks, so this one's may not be real.", "This is the lowest state found from 17 collinear starts. The list's distances and energies, per magnetic atom, are from rougher runs with fewer k-points, on the structure relaxed from parallel spins. With the two compared states relaxed and with the full k-points, this state lies 63 meV per magnetic atom below parallel spins. Most of the moment lies outside the spheres of the atoms that count as magnetic, so these energies aren't couplings between those atoms' spins. The list leaves out the starts that lost their opposed spins, or that were compared only on other k-points, and some higher states. The atoms that count as magnetic here are half of the Ba and all of the Sr."]}}